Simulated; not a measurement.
{"formula": "TiSnS2", "space_group": "P6_3/mmc", "property": "band gap", "method": {"name": "HSE06, without phonons or spin–orbit coupling", "program": "dft", "known_error": "In our tests HSE06 left no gap in two magnets that are measured to have one of about 1 eV or more."}, "notes": ["The calculation keeps the crystal's symmetry, so it could miss a gap that needs orbitals or charges to order, or atoms to pair.", "The remaining notes are on the crystal's structure and ground state.", "Without a U, r²SCAN can turn an insulating sulfide or selenide with moments into a metal, as r²SCAN did GaV₄S₈ in our tests, though most such metals had no gap in HSE06 either.", "r²SCAN can give a metal moments that are too large, or that the real one lacks, and can choose the wrong order."], "caution": "The crystal's structure or ground state is in some doubt; see the notes after the results.", "values": {"band_gap_eV": 0.0, "sizes_of_the_largest_moments_within_atomic_spheres_μB": {"Ti": 0.56}}, "structure": {"cell": {"a": 3.374, "c": 17.075}, "sites": [["Ti", "2c", "1/3", "2/3", 0.25], ["Sn", "2a", 0, 0, 0], ["S", "4e", 0, 0, 0.1634]], "relaxed_in": "r²SCAN", "starting_structure": "a calculated one from the Alexandria database"}, "ground_state": {"method": "r²SCAN", "program": "dft", "energy_above_hull_meV_per_atom": 59, "band_gap_eV": 0.0, "band_gap_with_spin_orbit_eV": 0.0, "magnetic_order": "ferromagnetic", "kind_of_order_is_decided_in_this_method": false}, "notes_on_the_results": {"notes": ["Neither spin has a gap at the Fermi level in HSE06.", "The remaining notes are on the crystal's structure and ground state.", "Another structure of this formula, one from Alexandria in space group R-3m, lies 25 meV per atom below the crystal.", "The magnetic order is undecided, since the lowest states are too close to rank with confidence."]}, "run_times": {"this_property": ["HSE06 single point with band energies, 2 runs (8 atoms, 128 k-points, bands at 6 k-points, spin-polarised): 28 to 63 s each on 16 vCPUs.", "PBEsol+U single point, 2 runs (8 atoms, 25 k-points, spin-polarised): 7 to 10 s each on 4 vCPUs (Intel Xeon).", "PBEsol+U search for the lowest filling of the orbitals (8 atoms, 25 k-points, spin-polarised, light settings): 21 s on 4 vCPUs (Intel Xeon).", "Together these used 27 vCPU-minutes."]}}